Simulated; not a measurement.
{"material": "Hf0.5Zr0.5O2 with Y on 6.25% of the cation sites and F on 3.12% of the anion sites, stress-free", "series": ["Hf0.5Zr0.5O2 with 2 X on cation sites and 2 F on anion sites, in a cell of 32 formula units, stress-free: the element X changes", "Hf0.5Zr0.5O2 with n Y on cation sites and n F on anion sites, in a cell of 32 formula units, stress-free: the number n changes", "Fluorite oxides with 2 Y on cation sites and 2 F on anion sites, in a cell of 32 formula units, stress-free: the host changes", "Hf0.5Zr0.5O2 with 2 Y on cation sites and 2 X on anion sites, in a cell of 32 formula units, stress-free: the element X changes"], "method": "Plane-wave PAW DFT in our DFT code, with static nuclei, in a neutral periodic cell of 32 formula units, Hf15Zr15Y2O62F2. Structures were searched with the learned potential PET-MAD, which also proposed the steps, and relaxed on r²SCAN+rVV10's forces at the k-point (¼, ¼, ¼). Values in r²SCAN, PBEsol and LDA are each relaxed again in that functional, on its own lattice, and HSE06's are single points on the r²SCAN+rVV10 structures. Energies, gaps and charges are taken on four k-points that include Γ, after a search for lower electronic states, which also tries spin in the main method, and in the others if the gap is narrow. A gap is between the last filled and the first empty level there, a defect's included. The smooth cutoff is centred at 570 eV, or 510 eV in HSE06. The cell's edges are free and its angles held. The polar phase's long axis is a, its polar and spacer layers alternate along b, and its polar axis is c. Space groups are those of the pure oxides. The starting state was tested for a plateau by relaxing its atoms further, towards 0.001 eV/Å, and then its cell if they moved, and any fall of over 0.5 meV per formula unit was kept. The reversed states and any minimum on a route weren't tested so. The cations are in one fixed quasi-random arrangement. Coordinations are Hoppe's effective ones, with their weighted bond lengths. The dopants' and vacancies' sites aren't searched again in the reversed state, so it can differ in energy. Uniform reversal is a climbing elastic band on which the rows of anions along c are held in step, as is the ions' net shift along a and b. The atoms are otherwise free. A barrier is its top over the starting state. That top wasn't tested for a second unstable direction, so a lower way may lie beside it. The polarisation is half the charge that a reversal moves along c, by Berry phases. Those phases, and the images' and the reversed state's energies, are at (¼, ¼, ¼). The steepest slope is the field along c at which the band's own path would run downhill throughout. Nothing is relaxed in a field, so it only estimates the intrinsic coercive field. Real films switch by nuclei and moving walls, at lower fields. The free path holds no atoms, and its barrier depends on the cell's size. It was searched with PET-MAD, on which its way between the saddles rests. The other methods have only the saddle that is highest in the main one.", "known_errors": ["The checks against measurements give mean differences, for r²SCAN+rVV10 unless another method is named. Our marks were set beforehand. A value's is in brackets, and changes between compositions or stresses have to be within 50% of their size, with 80% going the right way.", "The polarisation by the tetragonal route, against spontaneous ones inferred from Y-doped HfO2 films: 12% off on 3 values (mark 20%). This met our marks.", "That polarisation, against √3 times the remanent one of (111) HfO2 films with Ce, Y or Zr: 2.1 times as large on 5 values (mark 20%); the changes are 46% off; 2 of 2 go the right way. This missed our marks. A remanent value counts only the part of a film that is polar and switches.", "The steepest slope of a uniform reversal's energy against its polarisation, on the route where it's least, against the coercive fields along c of (111) HfO2 films with Ce, Y or Zr: 7.7 times as large on 5 values (mark 50%). This missed our marks. Films switch by nuclei and moving walls.", "Barriers have no measured values. Other dopants weren't checked, nor the effects of vacancies or strain.", "VASP's r²SCAN+rVV10 differs by 4% on 22 barriers (of 74 meV per formula unit on average).", "In undoped crystals, on 24 barriers (of 106 meV per formula unit on average), the differences from the RPA are 5% for r²SCAN+rVV10, 7% for r²SCAN, 5% for PBEsol, 9% for LDA and 12% for HSE06.", "The free path is searched twice, the second time harder, and the lower sound one is kept. ", "Our DFT code warns that the Berry phases' mesh is coarse, but 2×2×4 k-points changed 15 polarisations by 0.3% at most.", "Another quasi-random arrangement of the dopants changed 48 uniform barriers by 11% on average, and 37 meV per formula unit at most."], "starting_state": {"r²SCAN+rVV10": {"a_b_c_A": [5.267, 5.058, 5.088], "volume_per_cation_site_A3": 33.89, "by_element": {"Y": {"coordination": 6.9, "bond_A": 2.251, "bader_charge_e": 2.26}, "Hf": {"coordination": 6.8, "bond_A": 2.134, "bader_charge_e": 2.73}, "Zr": {"coordination": 6.7, "bond_A": 2.145, "bader_charge_e": 2.69}, "O": {"coordination": 3.4, "bond_A": 2.141, "bader_charge_e": -1.36}, "F": {"coordination": 3.0, "bond_A": 2.212, "bader_charge_e": -0.82}}, "mean_anion_shifts_from_fluorite_A": {"tetragonal_along_a": 0.354, "polar_along_c": 0.284, "antipolar_along_c": 0.283}}, "gap_eV": {"r²SCAN+rVV10": 4.58, "HSE06": 5.71}}, "uniform_reversal": {"by the tetragonal structure": {"motion": "The threefold oxygens go back through their fluorite sites, and the same layers end polar.", "barrier_meV_per_formula_unit": {"r²SCAN+rVV10": 60.8, "r²SCAN": 59.3, "PBEsol": 57.5, "LDA": 55.5, "HSE06": 58.2}, "polarisation_uC_per_cm2": {"r²SCAN+rVV10": 50.1, "r²SCAN": 48.3, "PBEsol": 50.7, "LDA": 52.7}, "steepest_slope_as_a_field_there_and_back_MV_per_cm": {"r²SCAN+rVV10": [13.1, 12.4], "r²SCAN": [12.8, 11.8], "PBEsol": [12.6, 11.9], "LDA": [12.5, 12.3]}, "reversed_state's_energy_meV_per_formula_unit": {"r²SCAN+rVV10": 12.6, "r²SCAN": 12.2, "PBEsol": 11.3, "LDA": 11.9}, "r²SCAN+rVV10": {"tetragonal_minimum": "yes", "anions'_mean_travel_against_the_cations_A": 0.562, "effective_charge_of_an_anion_over_that_travel_e": -1.89, "images": {"charge_switched_uC_per_cm2": [0.0, 6.9, 13.6, 20.9, 28.5, 35.4, 50.2, 62.2, 70.5, 79.7, 86.9, 93.6, 100.2], "energy_meV_per_formula_unit": [0.0, 7.6, 24.8, 43.5, 54.9, 57.3, 53.7, 57.9, 60.8, 52.8, 36.3, 20.0, 12.6], "largest_force_left_eV_per_A": 0.04}}, "top": {"r²SCAN+rVV10": {"a_b_c_A": [5.232, 5.087, 5.099], "volume_per_cation_site_A3": 33.93, "by_element": {"Y": {"coordination": 7.1, "bond_A": 2.267, "bader_charge_e": 2.27}, "Hf": {"coordination": 6.3, "bond_A": 2.125, "bader_charge_e": 2.73}, "Zr": {"coordination": 6.4, "bond_A": 2.141, "bader_charge_e": 2.7}, "O": {"coordination": 3.2, "bond_A": 2.137, "bader_charge_e": -1.36}, "F": {"coordination": 3.0, "bond_A": 2.215, "bader_charge_e": -0.82}}, "mean_anion_shifts_from_fluorite_A": {"tetragonal_along_a": 0.291, "polar_along_c": -0.105, "antipolar_along_c": -0.083}}, "gap_eV": {"r²SCAN+rVV10": 4.81, "HSE06": 5.96}}}, "with the layers changing roles": {"motion": "The spacer layers turn polar as the polar ones turn into spacers. Halfway is the Pbcn structure, or the tetragonal one where the antipolar shift vanishes.", "barrier_meV_per_formula_unit": {"r²SCAN+rVV10": 73.1, "r²SCAN": 70.9, "PBEsol": 69.8, "LDA": 69.3, "HSE06": 69.6}, "polarisation_uC_per_cm2": {"r²SCAN+rVV10": 50.9, "r²SCAN": 49.0, "PBEsol": 51.4, "LDA": 53.7}, "steepest_slope_as_a_field_there_and_back_MV_per_cm": {"r²SCAN+rVV10": [12.9, 9.1], "r²SCAN": [13.1, 8.4], "PBEsol": [13.7, 8.5], "LDA": [12.6, 8.8]}, "reversed_state's_energy_meV_per_formula_unit": {"r²SCAN+rVV10": 35.8, "r²SCAN": 35.1, "PBEsol": 36.3, "LDA": 37.8}, "antipolar_shift_near_halfway_A": {"r²SCAN+rVV10": 0.01, "r²SCAN": 0.01, "PBEsol": 0.01, "LDA": 0.01}, "r²SCAN+rVV10": {"anions'_mean_travel_against_the_cations_A": 0.561, "effective_charge_of_an_anion_over_that_travel_e": -1.92, "images": {"charge_switched_uC_per_cm2": [0.0, 5.8, 11.8, 18.0, 24.6, 35.6, 40.6, 50.9, 61.3, 72.6, 76.7, 83.5, 89.8, 96.0, 101.9], "energy_meV_per_formula_unit": [0.0, 5.7, 19.6, 36.4, 50.6, 58.8, 58.4, 57.4, 65.7, 73.1, 71.7, 63.6, 51.9, 40.8, 35.8], "largest_force_left_eV_per_A": 0.07}}, "top": {"r²SCAN+rVV10": {"a_b_c_A": [5.244, 5.091, 5.097], "volume_per_cation_site_A3": 34.02, "by_element": {"Y": {"coordination": 7.0, "bond_A": 2.264, "bader_charge_e": 2.27}, "Hf": {"coordination": 6.3, "bond_A": 2.123, "bader_charge_e": 2.73}, "Zr": {"coordination": 6.3, "bond_A": 2.137, "bader_charge_e": 2.69}, "O": {"coordination": 3.2, "bond_A": 2.133, "bader_charge_e": -1.36}, "F": {"coordination": 3.6, "bond_A": 2.285, "bader_charge_e": -0.83}}, "mean_anion_shifts_from_fluorite_A": {"tetragonal_along_a": 0.299, "polar_along_c": -0.111, "antipolar_along_c": 0.095}}, "gap_eV": {"r²SCAN+rVV10": 4.75, "HSE06": 5.89}}}, "across the cation planes": {"motion": "The threefold oxygens go on through a plane of cations, by the Pbcm structure. That moves charge the opposite way to the other two routes.", "barrier_meV_per_formula_unit": {"r²SCAN+rVV10": 141.2, "r²SCAN": 153.0, "PBEsol": 145.5, "LDA": 143.6, "HSE06": 172.1}, "polarisation_uC_per_cm2": {"r²SCAN+rVV10": 65.2, "r²SCAN": 66.4, "PBEsol": 65.0, "LDA": 64.9}, "steepest_slope_as_a_field_there_and_back_MV_per_cm": {"r²SCAN+rVV10": [15.1, 15.1], "r²SCAN": [15.9, 15.9], "PBEsol": [15.7, 15.7], "LDA": [16.1, 16.1]}, "reversed_state's_energy_meV_per_formula_unit": {"r²SCAN+rVV10": 0.9, "r²SCAN": 0.9, "PBEsol": 0.9, "LDA": 0.9}, "r²SCAN+rVV10": {"anions'_mean_travel_against_the_cations_A": 0.705, "effective_charge_of_an_anion_over_that_travel_e": -1.96, "images": {"charge_switched_uC_per_cm2": [0.0, 8.1, 18.8, 32.8, 48.6, 65.2, 81.9, 97.7, 111.6, 122.2, 130.4], "energy_meV_per_formula_unit": [0.0, 9.0, 37.6, 82.4, 124.1, 141.1, 124.1, 82.6, 38.2, 10.0, 0.9], "largest_force_left_eV_per_A": 0.04}}, "top": {"r²SCAN+rVV10": {"a_b_c_A": [5.297, 5.004, 5.0], "volume_per_cation_site_A3": 33.13, "by_element": {"Y": {"coordination": 6.6, "bond_A": 2.248, "bader_charge_e": 2.26}, "Hf": {"coordination": 6.1, "bond_A": 2.107, "bader_charge_e": 2.72}, "Zr": {"coordination": 6.1, "bond_A": 2.128, "bader_charge_e": 2.67}, "O": {"coordination": 3.1, "bond_A": 2.109, "bader_charge_e": -1.35}, "F": {"coordination": 2.3, "bond_A": 2.183, "bader_charge_e": -0.83}}, "mean_anion_shifts_from_fluorite_A": {"tetragonal_along_a": 0.37, "polar_along_c": 0.625, "antipolar_along_c": 0.625}}, "gap_eV": {"r²SCAN+rVV10": 4.71, "HSE06": 5.7}}}}, "easiest_uniform_route": {"r²SCAN+rVV10": "by the tetragonal structure", "r²SCAN": "by the tetragonal structure", "PBEsol": "by the tetragonal structure", "LDA": "by the tetragonal structure", "HSE06": "by the tetragonal structure"}, "lowest_free_path_found": {"search": "PET-MAD relaxed 14 paths, towards 3 reversed states. The one that was kept, by its r²SCAN+rVV10 top, began as the route across the cation planes, taken by single rows of oxygen. It has 7 high summits in PET-MAD, of which r²SCAN+rVV10 refined 2.", "barrier_meV_per_formula_unit": {"r²SCAN+rVV10": 47.6, "r²SCAN": 52.0, "PBEsol": 47.8, "LDA": 47.1, "HSE06": 57.9}, "PET-MAD": {"deepest_well_on_the_way_under_both_polar_states_meV_per_formula_unit": 12}, "r²SCAN+rVV10": {"barrier_eV_per_cell": 1.52, "barrier_over_the_lowest_uniform_one": 0.78, "rows_of_oxygen_at_the_top": {"under a fifth of the way": 0, "on their way": 4, "over four fifths of the way": 4}}, "top": {"r²SCAN+rVV10": {"a_b_c_A": [5.258, 5.03, 5.083], "volume_per_cation_site_A3": 33.61, "by_element": {"Y": {"coordination": 6.8, "bond_A": 2.253, "bader_charge_e": 2.26}, "Hf": {"coordination": 6.7, "bond_A": 2.129, "bader_charge_e": 2.73}, "Zr": {"coordination": 6.7, "bond_A": 2.148, "bader_charge_e": 2.69}, "O": {"coordination": 3.4, "bond_A": 2.138, "bader_charge_e": -1.36}, "F": {"coordination": 2.8, "bond_A": 2.216, "bader_charge_e": -0.82}}, "mean_anion_shifts_from_fluorite_A": {"tetragonal_along_a": 0.323, "polar_along_c": 0.805, "antipolar_along_c": 0.803}}, "gap_eV": {"r²SCAN+rVV10": 4.62, "HSE06": 5.76}}}, "changes": {"from": "Hf0.5Zr0.5O2, stress-free", "the barrier to uniform reversal by the tetragonal structure, in meV per formula unit": {"r²SCAN+rVV10": -1.4, "r²SCAN": -1.8, "PBEsol": -1.7, "LDA": -1.4, "HSE06": -1.2, "methods_agree_on_the_sign": "too close to tell"}, "the barrier to uniform reversal with the layers changing roles, in meV per formula unit": "Not compared, as the two cases' bands pass by different structures halfway.", "the barrier to uniform reversal across the cation planes, in meV per formula unit": {"r²SCAN+rVV10": -7.0, "r²SCAN": -8.8, "PBEsol": -6.9, "LDA": -4.7, "HSE06": -9.4, "methods_agree_on_the_sign": "yes"}, "the barrier on the lowest free path found, in meV per formula unit": {"r²SCAN+rVV10": -9.2, "r²SCAN": -9.4, "PBEsol": -8.5, "LDA": -8.8, "methods_agree_on_the_sign": "yes"}, "the polarisation that reverses by the tetragonal structure, in μC/cm²": {"r²SCAN+rVV10": -3.7, "r²SCAN": -3.7, "PBEsol": -3.8, "LDA": -4.0, "methods_agree_on_the_sign": "yes"}, "the polarisation that reverses across the cation planes, in μC/cm²": {"r²SCAN+rVV10": -2.1, "r²SCAN": -2.1, "PBEsol": -2.0, "LDA": -1.8, "methods_agree_on_the_sign": "yes"}}, "r²SCAN+rVV10_structure_at_the_top_by_the_tetragonal_structure": {"cell_A": [[10.465, 0.0, 0.0], [0.0, 10.175, 0.0], [0.0, 0.0, 10.198]], "fractional_positions": {"Y": "0.9958 0.0074 0.0303; 0.2489 0.5073 0.2802", "Hf": "0.9937 0.0025 0.5273; 0.0049 0.2519 0.7769; 0.9965 0.4935 0.5192; 0.0060 0.7478 0.2740; 0.2426 0.2472 0.5260; 0.2430 0.7476 0.5271; 0.5066 0.2419 0.2818; 0.5065 0.2515 0.7725; 0.4989 0.5093 0.0214; 0.4919 0.5029 0.5253; 0.5063 0.7434 0.2803; 0.7508 0.0116 0.7694; 0.7370 0.2453 0.0290; 0.7468 0.2501 0.5245; 0.7379 0.7457 0.0307", "Zr": "0.0063 0.2459 0.2771; 0.9930 0.5055 0.0289; 0.0139 0.7343 0.7686; 0.2510 0.9987 0.2748; 0.2541 0.9996 0.7730; 0.2401 0.2370 0.0157; 0.2595 0.5013 0.7787; 0.2448 0.7496 0.0281; 0.4938 0.0041 0.0274; 0.4916 0.0028 0.5245; 0.5089 0.7519 0.7726; 0.7568 0.0016 0.2766; 0.7527 0.5005 0.2759; 0.7584 0.5053 0.7748; 0.7505 0.7484 0.5231", "O": "0.1452 0.1252 0.1498; 0.1010 0.1141 0.3954; 0.1475 0.1153 0.6422; 0.1096 0.1253 0.8912; 0.0893 0.3678 0.1370; 0.1450 0.3635 0.3985; 0.0915 0.3650 0.6388; 0.1610 0.3647 0.8848; 0.1362 0.6256 0.1407; 0.1000 0.6239 0.4020; 0.1505 0.6188 0.6490; 0.1070 0.6135 0.8938; 0.1018 0.8688 0.1505; 0.1607 0.8654 0.3916; 0.0919 0.8648 0.6362; 0.1570 0.8634 0.8860; 0.3940 0.1426 0.1455; 0.3514 0.1337 0.3985; 0.3978 0.1309 0.6496; 0.3538 0.1275 0.8960; 0.4093 0.3840 0.3811; 0.3422 0.3834 0.6318; 0.4124 0.3858 0.8831; 0.3977 0.6327 0.1496; 0.3614 0.6411 0.4091; 0.4014 0.6263 0.6563; 0.3556 0.6288 0.9044; 0.3409 0.8947 0.1261; 0.4117 0.8922 0.3750; 0.3438 0.8819 0.6321; 0.4123 0.8860 0.8806; 0.6408 0.1134 0.1479; 0.6049 0.1125 0.3977; 0.6467 0.1269 0.6471; 0.6008 0.1233 0.8959; 0.5784 0.3605 0.1334; 0.6582 0.3563 0.3813; 0.5933 0.3704 0.6355; 0.6615 0.3698 0.8865; 0.6425 0.6136 0.1465; 0.6042 0.6104 0.3959; 0.6511 0.6246 0.6469; 0.6061 0.6233 0.8982; 0.5867 0.8576 0.1318; 0.6596 0.8569 0.3806; 0.5941 0.8733 0.6370; 0.6701 0.8705 0.8858; 0.8835 0.1420 0.1573; 0.8526 0.1256 0.4070; 0.8989 0.1328 0.6519; 0.8483 0.1382 0.8970; 0.8326 0.3939 0.1220; 0.9019 0.3823 0.3809; 0.8418 0.3877 0.6290; 0.9145 0.3982 0.8741; 0.8912 0.6354 0.1486; 0.8528 0.6274 0.3967; 0.9029 0.6289 0.6425; 0.8556 0.6471 0.8942; 0.8386 0.8847 0.1289; 0.9099 0.8841 0.3821; 0.8392 0.8921 0.6284", "F": "0.3351 0.3933 0.1156; 0.9156 0.8966 0.8595"}}, "run_times": ["tighter r²SCAN+rVV10 relaxations of the phases in our DFT code, 15 runs (96 atoms): 47 to 137 s each on 8 vCPUs (AMD EPYC, Intel Xeon).", "one route's r²SCAN+rVV10 relaxations and elastic bands in our DFT code, with starts and steps from PET-MAD, 3 runs (96 atoms): 902 to 1,919 s each on 8 vCPUs (AMD EPYC, Intel Xeon).", "a search for paths with PET-MAD, and its r²SCAN+rVV10 saddles in our DFT code, 2 runs (96 atoms): 1,021 to 1,437 s each on 16 vCPUs (AMD EPYC, Intel Xeon).", "r²SCAN+rVV10 single points in our DFT code, with a search for lower electronic states and Bader charges (96 atoms): 2,401 s on 8 vCPUs (Intel Xeon).", "the phases, bands and saddle relaxed again in r²SCAN, in our DFT code, with steps from PET-MAD (96 atoms): 1,608 s on 8 vCPUs (AMD EPYC).", "tighter r²SCAN relaxations of the phases in our DFT code (96 atoms): 539 s on 8 vCPUs (AMD EPYC).", "r²SCAN single points in our DFT code, with a search for lower electronic states (96 atoms): 768 s on 8 vCPUs (Intel Xeon).", "the phases, bands and saddle relaxed again in PBEsol, in our DFT code, with steps from PET-MAD (96 atoms): 1,219 s on 8 vCPUs (Intel Xeon).", "tighter PBEsol relaxations of the phases in our DFT code (96 atoms): 241 s on 8 vCPUs (Intel Xeon).", "PBEsol single points in our DFT code, with a search for lower electronic states (96 atoms): 268 s on 8 vCPUs (Intel Xeon).", "the phases, bands and saddle relaxed again in LDA, in our DFT code, with steps from PET-MAD (96 atoms): 1,643 s on 8 vCPUs (Intel Xeon).", "tighter LDA relaxations of the phases in our DFT code (96 atoms): 137 s on 8 vCPUs (Intel Xeon).", "LDA single points in our DFT code, with a search for lower electronic states (96 atoms): 179 s on 8 vCPUs (Intel Xeon).", "HSE06 single points in our DFT code, with a search for lower electronic states (96 atoms): 3,719 s on 16 vCPUs (Intel Xeon).", "r²SCAN+rVV10 single points in our DFT code, with a search for lower electronic states and Berry phases (96 atoms): 6,858 s on 8 vCPUs (Intel Xeon).", "r²SCAN single points in our DFT code, with a search for lower electronic states and Berry phases (96 atoms): 1,710 s on 8 vCPUs (Intel Xeon).", "PBEsol single points in our DFT code, with a search for lower electronic states and Berry phases (96 atoms): 940 s on 8 vCPUs (Intel Xeon).", "LDA single points in our DFT code, with a search for lower electronic states and Berry phases (96 atoms): 680 s on 8 vCPUs (Intel Xeon).", "r²SCAN+rVV10 single points in our DFT code, with a search for lower electronic states, 2 runs (96 atoms): 246 to 356 s each on 8 vCPUs (Intel Xeon)."]}